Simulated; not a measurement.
{"formula": "BiTeO4", "space_group": "C2", "property": "point defect", "of": {"defect": "Cl on O's site", "site": ["O", "4c", 0.0989, 0.3019, 0.3584]}, "method": {"name": "r²SCAN supercell at one k-point, searched from several starting structures in PBEsol, corrected for its size, and set against HSE06's band edges", "program": "VASP 6.6.1, with our DFT code for the band edges and the permittivity, and pydefect 0.10.1 for the correction", "known_error": "Twenty donors' levels were 0.15 eV from measured ones on average, but the seven deeper than 0.1 eV were 0.4 off and the worst 1.4; formation energies were 0.5 eV off for Schottky and Frenkel pairs, nearly all in halides, and a like calculation of neutral oxygen vacancies was 0.8 eV off."}, "notes": ["Only the nearest neighbours are listed, so longer bonds may be left out. In such a compound of Bi, HSE06's gap may be too wide as well as too narrow, and the levels' depths err with it. The edges' error also passes into the formation energies of charged states, and of those with a shallow or localised carrier.", "The remaining notes are on the crystal's structure and ground state.", "With spin–orbit coupling a gap in r²SCAN is usually too narrow, so it needn't be nearer the real one than the gap without."], "caution": "Some of these results are doubtful; see the notes after them.", "structure": {"cell": {"a": 12.788, "b": 5.608, "c": 10.306, "beta": 114.56}, "sites": [["Bi", "2a", 0, 0, 0], ["Bi", "2b", 0, 0.0673, 0.5], ["Bi", "4c", 0.2251, 0.5085, 0.0986], ["Te", "4c", -0.0006, 0.552, 0.2493], ["Te", "4c", 0.2328, 0.6301, 0.6354], ["O", "4c", 0.0685, 0.767, 0.4058], ["O", "4c", 0.0784, 0.331, 0.9065], ["O", "4c", 0.1003, 0.6675, 0.1662], ["O", "4c", 0.0989, 0.3019, 0.3584], ["O", "4c", 0.1033, 0.7924, 0.874], ["O", "4c", 0.111, 0.4527, 0.6699], ["O", "4c", 0.1833, 0.9416, 0.6541], ["O", "4c", 0.1849, 0.148, 0.1585]], "relaxed_in": "r²SCAN", "starting_structure": "a calculated one from the Alexandria database"}, "values": {"host_band_gap_eV": 3.74, "stable_charges": [1, -1], "transition_levels": [{"charges": "+1/-1", "above_valence_band_eV": 2.49, "below_conduction_band_eV": 1.26}], "formation_energy_with_fermi_level_at_valence_band_top_eV": {"+1": -0.22, "0": 2.73, "-1": 4.76}, "formation_energy_with_fermi_level_in_mid_gap_eV": 1.66, "growth_for_these_energies": {"favours_the_defect": "most", "chemical_potentials_from_elements_at_0_K_eV": {"Cl": -1.2, "O": -1.12}, "in_equilibrium_with": ["Cl₂ gas at 1000 K and 1 bar", "solid BiOCl from the Materials Project", "solid Bi₂Te₃O₈(TeO₃) from the Materials Project"]}, "capture_of_a_carrier": {"charge_before": -1, "captures": "hole", "zero_phonon_line_eV": 2.03, "relaxation_energy_eV": 1.21, "mean_phonon_energy_meV": 36, "huang_rhys_factor": 33.5, "classical_barrier_to_nonradiative_capture_eV": 0.14, "emission_peak_if_radiative_eV": 0.83, "emission_width_at_300_K_eV": 0.63}}, "ground_state": {"method": "r²SCAN", "program": "our DFT code", "energy_above_hull_meV_per_atom": 0, "magnetic_order": "none"}, "notes_on_the_results": {"notes": ["Charges from +1 to −1 were calculated, in a supercell of 72 atoms whose images lie 10.3 Å apart. There, at one mean-value k-point, away from Γ, VASP relaxed 13 defect structures with PBEsol, and then, with r²SCAN, the best at each charge that the defect held. A relaxation stops, often at its first step in the second functional, once it is predicted to gain under 4 meV more in the first or 8 meV in the second, and that gain is counted. One that runs out of steps may have up to 50 meV left. The size correction (after Kumagai and Oba) uses a static permittivity of 24 to 67 by axis. Of three sites it is on the one that is lowest at a charge of +1, by 0.34 and 0.46 eV in PBEsol. Its other charges were started only there, and on another site its levels may differ. Of the eight sites that O has, only three were calculated.", "Aligned by the mean electrostatic potential, HSE06's valence-band top lies 0.51 eV below r²SCAN's, and its conduction-band bottom 0.27 eV above r²SCAN's, whose gap is 2.96 eV with the supercell's settings. These values leave out spin–orbit coupling, which narrows the ground state's gap by 0.18 eV. Unless it is said below, a deep level stays put while those edges move, so its depth changes by that edge's shift.", "The level (+1/−1) takes more than one electron at once (negative U), and there the charge 0 lies 0.46 eV higher.", "At a charge of +1, it has 2 Te at 2.42 to 2.67 Å, 1 Bi at 2.80 Å and 2 O at 2.86 to 2.92 Å, where O had 2 Te at 1.91 to 2.33 Å, 1 Bi at 2.64 Å and 2 O at 2.72 Å. At a charge of −1, it has 2 Te at 2.57 to 2.60 Å, 1 Bi at 2.79 Å and 6 O at 2.97 to 3.11 Å, where O had 2 Te at 1.91 to 2.33 Å, 1 Bi at 2.64 Å and 6 O at 2.71 to 3.09 Å, and lies 0.3 Å off the site.", "At a charge of −1 the defect can capture a hole from the valence-band top, which frees 2.03 eV. The atoms then move, by 6.7 amu^½ Å in mass-weighted distance, and give 1.21 eV to phonons, so the emission peaks at 0.83 eV. Of that relaxation, 0.27 eV is the correction for the cell's size, mostly for the ions' polarisation beyond it. The motion and its forces are only those within the cell. By the forces that set off that motion, the phonons' mean energy is 36 meV, and so the Huang–Rhys factor is 33. That makes the band 0.49 eV wide at half its height in the cold, and 0.63 eV at 300 K. The two states' parabolas cross 0.14 eV up, which is the classical barrier to capture without light. Any error in HSE06's gap passes into these energies. This capture is at the level (0/−1), 2.03 eV above the valence-band top and 1.71 eV below the conduction-band bottom. That isn't among the levels above, since the state at a charge of 0 misses being stable by 0.46 eV where it comes nearest. In that state, with one unpaired electron and 54% of the atoms' spin on one Te and two O, it has 2 Te at 2.55 to 2.60 Å, 1 Bi at 2.77 Å and 6 O at 2.97 to 3.09 Å, where O had 2 Te at 1.91 to 2.33 Å, 1 Bi at 2.64 Å and 5 O at 2.71 to 3.09 Å, and lies 0.4 Å off the site. Stiff modes rule the phonons' mean energy, so the Huang–Rhys factor is a lower bound. In our tests in GaN, this method's emission peaks were 0.15 to 0.9 eV too low.", "Cl₂ and O₂ are taken as no richer than at 1000 K and 1 bar, and all else is at 0 K. With the Fermi level less than 0.22 eV above the valence-band top its energy is below zero, so it would form until it had pushed the Fermi level back.", "Another form of this crystal is 4 meV per atom lower, so this one may be unstable to a distortion that this supercell can't hold.", "The remaining notes are on the crystal's structure and ground state.", "Without spin–orbit coupling, a wide gap in r²SCAN of an oxide of Bi is typically within about 10% of the measured edge of absorption."]}, "run_times": {"this_property": ["Our DFT code, r²SCAN single point (24 atoms, 30 k-points): 22 s on 4 vCPUs (AMD EPYC).", "Our DFT code, HSE06 single point with band energies (24 atoms, 30 k-points, bands at 4 k-points): 3.7 min on 16 vCPUs (AMD EPYC).", "Our DFT code, r²SCAN single point with band energies (24 atoms, 60 k-points, bands at 4 k-points): 12 s on 16 vCPUs (AMD EPYC).", "Our DFT code, r²SCAN DFPT Γ-point phonons, permittivity and Born charges with their ground state (24 atoms, 30 k-points, further k-points of its own for the field's response): 97 s on 16 vCPUs (AMD EPYC).", "pydefect, finite-size charge corrections, 13 runs: 2 to 3 s each on 4 vCPUs, summing to 29 s.", "Its runs, timed or not, include those on the perfect crystal, and any on an element, but not those behind its hull of competing phases."]}}